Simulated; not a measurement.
{"formula": "Nb2O2F3", "space_group": "C2/c", "property": "altermagnetism and spin splitting", "method": {"name": "r²SCAN", "program": "dft", "known_error": "Its classing of a given order agreed with a second analysis for all 137 antiferromagnets in our tests, so it is as sure as the calculated order and structure."}, "notes": ["These values belong to the calculated collinear order, which may well not be the real one, and another order would have others.", "The remaining notes are on the crystal's structure and ground state.", "r²SCAN can choose the wrong magnetic order, or give one to a crystal that really has none."], "caution": "The crystal's structure or ground state is in some doubt; see the notes after the results.", "structure": {"cell": {"a": 12.984, "b": 5.188, "c": 5.721, "beta": 110.3}, "sites": [["Nb", "8f", 0.1599, 0.2453, 0.3134], ["O", "8f", 0.2007, 0.0411, 0.6403], ["F", "4e", 0, 0.1087, 0.25], ["F", "8f", 0.103, 0.4498, 0.9705]], "relaxed_in": "r²SCAN", "starting_structure": "a measured one from the Crystallography Open Database"}, "values": {"is_altermagnet": false, "largest_spin_moment_within_a_sphere_μB": 0.21}, "ground_state": {"method": "r²SCAN", "program": "dft", "energy_above_hull_meV_per_atom": 0, "magnetic_order": "antiferromagnetic", "kind_of_order_is_decided_in_this_method": false}, "notes_on_the_results": {"notes": ["In the calculated order, spins are parallel out to 3.89 Å, and opposed in all of the Nb–Nb pairs at 3.96 Å and in none at 4.92 Å. The real crystal's pattern can be another.", "It isn't an altermagnet, since a translation takes one spin's atoms to the other's, which makes the two spins' bands the same at every k-point. None of the orders that were searched is one.", "The remaining notes are on the crystal's structure and ground state.", "The magnetic order is undecided, since the lowest states are too close to rank with confidence.", "The gap depends on the order: in r²SCAN and on the same k-points, another state, with a net moment of 1.0 μB per formula unit, has a gap that is 0.07 eV narrower.", "In r²SCAN, a gap as narrow as this crystal's is often half the real one, or less."]}}